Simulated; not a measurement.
{"formula": "AgCu2PdF8", "space_group": "C2/m", "property": "magnetic ground state among collinear orders", "method": {"name": "r²SCAN", "program": "dft", "known_error": "On oxides and halides that come out as metals without a U in our tests, it told rightly whether a magnet has a net moment or is an antiferromagnet in 25 of 44, and gave moments to 32 of 38 that have no magnetic order. Its competing phases and elements may have used one too. Put on one zero, their energies agreed within 0.13 meV per atom in nine of ten, but about one magnetic run in fifty ended in another state."}, "notes": ["The moments are spins alone, and a site's is that within a sphere whose radius is about 0.4 of its atom's shortest bond.", "A label such as F2 counts that element's sites, in the structure's order.", "Without a U, r²SCAN can turn an insulating oxide or halide with moments into a metal.", "r²SCAN can give a metal moments that are too large, or that the real one lacks, and can choose the wrong order."], "caution": "Some of these results are doubtful; see the notes after them.", "structure": {"cell": {"a": 6.833, "b": 6.727, "c": 6.734, "beta": 95.79}, "sites": [["Ag", "2a", 0, 0, 0], ["Cu", "4i", 0.5032, 0, 0.747], ["Pd", "2c", 0, 0, 0.5], ["F", "4i", 0.3084, 0, 0.5191], ["F", "4i", 0.3158, 0, 0.0148], ["F", "8j", 0.0076, 0.2191, 0.7323]], "relaxed_in": "r²SCAN", "starting_structure": "a calculated one from the Alexandria database"}, "values": {"magnetic_order": "ferrimagnetic", "kind_of_order_is_decided_in_this_method": false, "net_moment_μB_per_formula_unit": 1.0, "magnetisation_T": 0.076, "site_moments_μB": {"Ag": 0.39, "Cu": 0.78, "Pd": -1.2, "F2": 0.14}, "spin_polarisation_at_fermi_level_percent": -100, "whole_band_gap_of_the_insulating_spin_eV": 2.04, "list_of_orders": [{"order": "the ground state's order (spins opposed in none of the Cu–Cu pairs at 3.31 Å, none at 3.41 Å, all of the Cu–Pd pairs at 3.65 Å and all at 3.75 Å)", "energy_meV_per_magnetic_atom": 0}, {"order": "the ground state's order (spins opposed in none of the Cu–Cu pairs at 3.31 Å, none at 3.41 Å, all of the Cu–Pd pairs at 3.65 Å and all at 3.75 Å) with other moments on Ag", "energy_meV_per_magnetic_atom": 12.2}, {"order": "spins opposed in none of the Cu–Cu pairs at 3.31 Å, none at 3.41 Å, none of the Cu–Pd pairs at 3.65 Å and all at 3.75 Å", "energy_meV_per_magnetic_atom": 25}, {"order": "spins opposed in all of the Cu–Cu pairs at 3.31 Å, all at 3.41 Å, all of the Cu–Pd pairs at 3.65 Å and half at 3.75 Å", "energy_meV_per_magnetic_atom": 47}]}, "ground_state": {"method": "r²SCAN", "program": "dft", "energy_above_hull_meV_per_atom": 40}, "notes_on_the_results": {"notes": ["By their coarse meshes of k-points, the list's energies can be several meV off.", "The polarisation is averaged over about 0.1 eV, and is negative since it favours the minority spin.", "The magnetic order is undecided, since the runs disagree on how the lowest states rank. One of them has a net moment of 0.2 μB per formula unit, and the values are for another. Spins are parallel out to 3.41 Å, and opposed in all of the Cu–Pd pairs at 3.67 Å and in all at 3.75 Å.", "This is the lowest state found from 16 collinear starts. The list's distances and energies, per Cu or Pd atom, are from rougher runs with fewer k-points, on the structure relaxed from parallel spins. Some spins of a parallel start turned over by themselves, so there is no relaxed parallel state to compare with. One of the rougher runs did end with its spins parallel on Cu and Pd with Ag opposed, at +84 on the list's scale. The list leaves out further states, from +38 up.", "The ground state's Fermi level lies about 0.4 eV below a gap of about 0.6 eV, with 1 hole between them for every 12 atoms. It is a half-metal, with its gap in the majority spin."]}}